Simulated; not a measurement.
{"step": "CHC(CF3)(O)O* → CHC(CF3)O* + O*", "face": "Ir(100)", "about": "Part of a network of reactions for the thermal atomic layer deposition of Ir on itself. The slab was cut from the crystal at rev-vdW-DF2's lattice (a = 3.859 Å), and is 7.7 Å thick, with its lowest 60% of atoms held. In rev-vdW-DF2 its surface energy is 22% above that of the lowest face that was tried, (111). In rev-vdW-DF2's tests of this slab with Cl, CO and an adatom, a finer k-mesh than the energies' moved an energy of adsorption by up to 0.009 eV (0.5%), a wider cell (where the site was the same) by 0.02 eV (0.9%), and more held layers by 0.06 eV (3.3%), where the percentages are of those energies' mean size. This face is as it was cut. A real clean Ir(100) takes on a denser, nearly hexagonal top layer, which many adsorbates undo, and which wasn't calculated.", "method": "Plane-wave PAW DFT in our DFT code. rev-vdW-DF2 made the structures and vibrations, from starts that learned potentials proposed, and r²SCAN+rVV10, optB88-vdW and RPBE are single points on those structures. optB88-vdW is close kin to rev-vdW-DF2, so their agreement shows little, and RPBE has no dispersion, so it binds large fragments too weakly. A star marks what is adsorbed. Each fragment is alone in its cell on a clean face, where a film that grows is crowded and rough. Energies are electronic, with no zero-point energy unless they say so. The slab is Ir80, with its lowest 48 atoms held, in a cell of 1.19 nm² by 25 Å, with a dipole correction. Its k-mesh is 2×2 shifted for structures and 3×3 shifted for energies, which are extrapolated from a Gaussian smearing of 0.2 eV. Each energy had a search for lower electronic states. rev-vdW-DF2's also tested for a magnet, and the other methods have spin only where it found one. Wavenumbers are with the slab held still, so by the reduced mass the stretch of a bond to one of its atoms is too low, by up to about half where that atom is much the lighter. Reactants and products are each at their lowest found, and apart, from runs that aren't among those timed here. Atoms count as bonded within 1.22 times the sum of their covalent radii plus 0.1 Å, and hollows of different stacking aren't told apart.", "search": "The learned potential PET-MAD began 18 scans and 40 guesses with the bonds half made, and refined the lowest, which it also tried at 24 other places. Another learned potential climbed from 32 copies of the lowest tops. DFT tried 1 of the lowest paths, and a lower one may exist. Moves between sites and conformers are taken to be faster than the step. One calculator jumped between all these structures, which is the likely cause of any warning on its trajectory's energy.", "known_errors": ["Against 15 barriers of small molecules on Ru, Rh, Ir and NiAl, derived from measurements (three are those of functionals that match molecular beams, one of them RPBE), the mean absolute error was 0.41 eV (46% of the mean size) in rev-vdW-DF2, 0.50 (55%) in r²SCAN+rVV10, 0.35 (39%) in optB88-vdW and 0.16 (18%) in RPBE. On average rev-vdW-DF2 put the 7 from the gas 0.56 eV (77%) too low, the 5 splittings on the surface 0.29 eV (31%) too low and the 3 recombinations 0.28 eV (22%) too high. In rev-vdW-DF2, 29 differences between them of over 0.2 eV (0.87 on average) were 58% off, and 86% had the right sign. So rev-vdW-DF2 missed our pass mark (0.2 eV and 25%, with differences under 50% off and 85% right in sign). RPBE met it. Trends between faces are barely tested. No measured case had a halogen, a precursor or a large ligand, or was on Mo or a silicide.", "A random 162 steps were searched again on PET-MAD alone, about three times as hard and from another seed. In rev-vdW-DF2 its top was over 0.1 eV lower (about 14% of a typical barrier) in 24, and that much higher in 11. Only 10 of the lower ones were converged saddles that lead to the products, and those were at most 0.5 eV lower.", "As a test of the program alone, VASP made r²SCAN+rVV10 single points on the same structures for 1099 steps of smaller fragments without spin. Its barriers differed from our DFT code's by a mean 0.004 eV (0.6% of their mean size), and by at most 0.03."], "outcome": "The top is a saddle that was converged on DFT's forces, with a negative curvature along its mode. DFT relaxations from its two sides gave the structures before and after it. Those could stop at 0.05 eV/Å, so either may be a shelf and no true minimum.", "top_above_the_reactants_eV": {"rev-vdW-DF2": 0.15, "r²SCAN+rVV10": 0.22, "optB88-vdW": 0.12, "RPBE": 0.11, "range": "0.11 eV, 73% of their mean size (0.10 eV without RPBE)"}, "reaction_energy_eV": {"rev-vdW-DF2": -0.62, "r²SCAN+rVV10": -0.7, "optB88-vdW": -0.62, "RPBE": -0.53, "range": "0.17 eV, 28% of their mean size (0.08 eV without RPBE)", "signs": "agree"}, "rates": {"about": "By transition-state theory, at kT/h over the highest in free energy of the top and the two sides, with no tunnelling, diffusion or count of equivalent paths. Where two fragments meet, a constant is per site, and is to be multiplied by both coverages. The adsorbate's atoms vibrate harmonically on a rigid slab, with imaginary modes and those under 50 cm⁻¹ raised to that, which understates the entropy of what is loosely bound.", "°C": [200, 300, 400], "forward": {"rev-vdW-DF2_zero_point_change_to_the_top_eV": -0.03, "rev-vdW-DF2_prefactor_over_the_top_at_300_°C_per_s": "1.2e+13", "log10_rate_constant_per_s": {"rev-vdW-DF2": [11.7, 12.0, 12.2], "r²SCAN+rVV10": [11.0, 11.4, 11.7], "optB88-vdW": [12.0, 12.3, 12.4], "RPBE": [12.2, 12.4, 12.5], "range": [1.2, 1.0, 0.8], "range_without_RPBE": [1.0, 0.9, 0.7]}}, "backward": {"rev-vdW-DF2_zero_point_change_to_the_top_eV": 0.0, "rev-vdW-DF2_prefactor_over_the_top_at_300_°C_per_s": "3.7e+12", "log10_rate_constant_per_s": {"rev-vdW-DF2": [4.3, 5.8, 6.8], "r²SCAN+rVV10": [2.7, 4.5, 5.7], "optB88-vdW": [4.6, 6.0, 7.0], "RPBE": [5.7, 6.9, 7.8], "range": [3.0, 2.4, 2.1], "range_without_RPBE": [1.9, 1.5, 1.3]}}}, "in_rev-vdW-DF2": {"apart": {"CHC(CF3)(O)O*": "C to 2 Ir; O to 1 Ir; O to 2 Ir", "CHC(CF3)O*": "C to 2 Ir; C to 1 Ir; O to 2 Ir", "O*": "O to 2 Ir"}, "along_the_path": {"before": {"eV_against_the_top_on_the_structures_mesh": -0.16, "parting_C3–O4_Å": 1.51, "bonded": "C to 2 Ir; O to 2 Ir; O to 1 Ir"}, "top": {"eV_against_the_top_on_the_structures_mesh": 0.0, "parting_C3–O4_Å": 2.04, "bonded": "C to 2 Ir; O to 2 Ir; O to 1 Ir"}, "after": {"eV_against_the_top_on_the_structures_mesh": -0.03, "parting_C3–O4_Å": 2.48, "bonded": "C to 2 Ir; O to 2 Ir; O to 1 Ir"}}, "at_the_top": {"bonds_to_the_slab_Å": {"C1–Ir(s)": [2.02, 2.14], "O4–Ir(s)": [1.92, 2.05], "O5–Ir(s)": [2.09]}, "own_bonds_Å": {"C1–H2": 1.1, "C1–C3": 1.49, "C3–O5": 1.27, "C3–C6": 1.54, "C6–F7": 1.34, "C6–F8": 1.35, "C6–F9": 1.36}, "bader_charge_e": -1.12, "bader_charges_e": {"C1": -0.24, "H2": 0.08, "C3": 0.9, "O4": -0.75, "O5": -1.04, "C6": 1.79, "F7": -0.62, "F8": -0.62, "F9": -0.61}, "work_function_eV": {"clean": 5.81, "with_it": 5.97}, "d_band_centre_of_the_bonded_atoms_when_clean_eV": -2.02, "largest_move_of_a_slab_atom_Å": 0.26, "wavenumbers_cm-1": "148i 41 57 69 150 190 193 298 341 358 440 467 480 514 546 638 657 687 767 792 1009 1077 1145 1150 1254 1418 3007", "structure_Å": "C1 0.00 0.00 1.67; H2 -0.87 0.03 2.34; C3 1.30 0.04 2.39; O4 1.59 1.85 1.49; O5 2.34 -0.60 2.06; C6 1.30 0.51 3.86; F7 2.50 0.99 4.23; F8 0.37 1.47 4.07; F9 1.00 -0.54 4.66; Ir(s) -0.03 1.60 0.25; Ir(s) -0.01 -1.16 0.02; Ir(s) 2.88 1.70 0.06; Ir(s) 2.78 -1.14 0.09"}}, "run_times": ["a search for a fragment's poses with the learned potential PET-MAD (89 atoms): 782 s on 16 vCPUs (Intel Xeon).", "a search for a step's saddles with the learned potential PET-MAD (89 atoms): 1,090 s on 16 vCPUs (Intel Xeon).", "rev-vdW-DF2 search for a saddle and its ends in our DFT code, with the learned potential PET-MAD choosing the steps (89 atoms): 809 s on 16 vCPUs (Intel Xeon).", "rev-vdW-DF2 relaxation of a slab in our DFT code (80 atoms): 58 s on 16 vCPUs (Intel Xeon).", "rev-vdW-DF2 single point on a slab in our DFT code, with a search for lower electronic states, 3 runs (80 to 89 atoms): 29 to 641 s each on 16 vCPUs (AMD EPYC, Intel Xeon).", "r²SCAN+rVV10 single point on a slab in our DFT code, with a search for lower electronic states, 2 runs (80 to 89 atoms): 193 to 365 s each on 16 vCPUs (AMD EPYC, Intel Xeon).", "optB88-vdW single point on a slab in our DFT code, with a search for lower electronic states, 2 runs (80 to 89 atoms): 49 to 72 s each on 16 vCPUs (AMD EPYC).", "RPBE single point on a slab in our DFT code, with a search for lower electronic states, 2 runs (80 to 89 atoms): 56 to 60 s each on 16 vCPUs (AMD EPYC).", "searches for saddles and their ends with a learned potential, and not DFT (89 atoms): 21 s on one shared H100.", "rev-vdW-DF2 force constants of an adsorbate by finite differences in our DFT code, 2 runs (89 atoms): 522 to 1,919 s each on 16 vCPUs (AMD EPYC, Intel Xeon)."]}